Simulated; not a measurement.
{"step": "Ir(CH2CHCH2)* → Ir* + CH2CHCH2*", "face": "Ir(111)", "about": "Part of a network of reactions for the thermal atomic layer deposition of Ir on itself. The slab was cut from the crystal at rev-vdW-DF2's lattice (a = 3.859 Å), and is 11.1 Å thick, with its lowest 67% of atoms held. In rev-vdW-DF2's tests of this slab with Cl, CO and an adatom, a finer k-mesh than the energies' moved an energy of adsorption by up to 0.02 eV (1.0%), a wider cell (where the site was the same) by 0.05 eV (2.3%), and more held layers by 0.06 eV (2.9%), where the percentages are of those energies' mean size.", "method": "Plane-wave PAW DFT in our DFT code. rev-vdW-DF2 made the structures and vibrations, from starts that learned potentials proposed, and r²SCAN+rVV10, optB88-vdW and RPBE are single points on those structures. optB88-vdW is close kin to rev-vdW-DF2, so their agreement shows little, and RPBE has no dispersion, so it binds large fragments too weakly. A star marks what is adsorbed. Each fragment is alone in its cell on a clean face, where a film that grows is crowded and rough. Energies are electronic, with no zero-point energy unless they say so. The slab is Ir96, with its lowest 64 atoms held, in a cell of 1.03 nm² by 27.5 Å, with a dipole correction. Its k-mesh is 2×2 shifted for structures and 3×3 shifted for energies, which are extrapolated from a Gaussian smearing of 0.2 eV. Each energy had a search for lower electronic states. rev-vdW-DF2's also tested for a magnet, and the other methods have spin only where it found one. Wavenumbers are with the slab held still, so by the reduced mass the stretch of a bond to one of its atoms is too low, by up to about half where that atom is much the lighter. Reactants and products are each at their lowest found, and apart, from runs that aren't among those timed here. Atoms count as bonded within 1.22 times the sum of their covalent radii plus 0.1 Å, and hollows of different stacking aren't told apart.", "search": "The learned potential PET-MAD began 32 scans, and refined the lowest, which it also tried at 24 other places. Another learned potential climbed from 32 copies of the lowest tops. DFT tried 4 of the lowest paths, and a lower one may exist. Moves between sites and conformers are taken to be faster than the step. One calculator jumped between all these structures, which is the likely cause of any warning on its trajectory's energy.", "known_errors": ["Against 15 barriers of small molecules on Ru, Rh, Ir and NiAl, derived from measurements (three are those of functionals that match molecular beams, one of them RPBE), the mean absolute error was 0.41 eV (46% of the mean size) in rev-vdW-DF2, 0.50 (55%) in r²SCAN+rVV10, 0.35 (39%) in optB88-vdW and 0.16 (18%) in RPBE. On average rev-vdW-DF2 put the 7 from the gas 0.56 eV (77%) too low, the 5 splittings on the surface 0.29 eV (31%) too low and the 3 recombinations 0.28 eV (22%) too high. In rev-vdW-DF2, 29 differences between them of over 0.2 eV (0.87 on average) were 58% off, and 86% had the right sign. So rev-vdW-DF2 missed our pass mark (0.2 eV and 25%, with differences under 50% off and 85% right in sign). RPBE met it. Trends between faces are barely tested. No measured case had a halogen, a precursor or a large ligand, or was on Mo or a silicide.", "In all 26 whole reactions that were checked against tabulated enthalpies (of metal halides, carbonyls and RuO₄), all four methods put the way from the gaseous precursor to the film too far uphill, by a mean 1.6 to 1.9 eV a molecule (47% to 57% of the mean size). Their spread doesn't show this error, and how it's shared among the steps is unknown.", "A random 162 steps were searched again on PET-MAD alone, about three times as hard and from another seed. In rev-vdW-DF2 its top was over 0.1 eV lower (about 14% of a typical barrier) in 24, and that much higher in 11. Only 10 of the lower ones were converged saddles that lead to the products, and those were at most 0.5 eV lower.", "As a test of the program alone, VASP made r²SCAN+rVV10 single points on the same structures for 1099 steps of smaller fragments without spin. Its barriers differed from our DFT code's by a mean 0.004 eV (0.6% of their mean size), and by at most 0.03."], "outcome": "The top is a saddle that was converged on DFT's forces, with a negative curvature along its mode. DFT relaxations from its two sides gave the structures before and after it. Those could stop at 0.05 eV/Å, so either may be a shelf and no true minimum.", "top_above_the_reactants_eV": {"rev-vdW-DF2": 1.07, "r²SCAN+rVV10": 1.11, "optB88-vdW": 1.11, "RPBE": 1.6, "range": "0.53 eV, 43% of their mean size (0.04 eV without RPBE)"}, "reaction_energy_eV": {"rev-vdW-DF2": 0.55, "r²SCAN+rVV10": 0.54, "optB88-vdW": 0.57, "RPBE": 1.06, "range": "0.52 eV, 76% of their mean size (0.03 eV without RPBE)", "signs": "agree"}, "rates": {"about": "By transition-state theory, at kT/h over the highest in free energy of the top and the two sides, with no tunnelling, diffusion or count of equivalent paths. Where two fragments meet, a constant is per site, and is to be multiplied by both coverages. The adsorbate's atoms vibrate harmonically on a rigid slab, with imaginary modes and those under 50 cm⁻¹ raised to that, which understates the entropy of what is loosely bound.", "°C": [200, 300, 400], "forward": {"rev-vdW-DF2_zero_point_change_to_the_top_eV": -0.07, "rev-vdW-DF2_prefactor_over_the_top_at_300_°C_per_s": "5.5e+11", "log10_rate_constant_per_s": {"rev-vdW-DF2": [1.1, 3.0, 4.3], "r²SCAN+rVV10": [0.7, 2.6, 4.0], "optB88-vdW": [0.7, 2.6, 4.0], "RPBE": [-4.6, -1.7, 0.3], "range": [5.7, 4.7, 4.0], "range_without_RPBE": [0.4, 0.4, 0.3]}}, "backward": {"rev-vdW-DF2_zero_point_change_to_the_top_eV": -0.07, "rev-vdW-DF2_prefactor_over_the_top_at_300_°C_per_s": "1.6e+12", "log10_rate_constant_per_s": {"rev-vdW-DF2": [7.4, 8.3, 8.9], "r²SCAN+rVV10": [6.8, 7.7, 8.4], "optB88-vdW": [7.2, 8.1, 8.7], "RPBE": [7.1, 8.0, 8.7], "range": [0.6, 0.6, 0.5], "range_without_RPBE": [0.6, 0.6, 0.5]}}}, "in_rev-vdW-DF2": {"apart": {"Ir(CH2CHCH2)*": "Ir to 3 Ir", "Ir*": "Ir to 3 Ir", "CH2CHCH2*": "C to 1 Ir (×2)"}, "along_the_path": {"before": {"eV_against_the_top_on_the_structures_mesh": -0.65, "parting_Ir1–C7_Å": 2.02, "bonded": "Ir to 3 Ir; C to 1 Ir (×2)"}, "top": {"eV_against_the_top_on_the_structures_mesh": 0.0, "parting_Ir1–C7_Å": 2.22, "bonded": "Ir to 3 Ir; C to 1 Ir (×3)"}, "after": {"eV_against_the_top_on_the_structures_mesh": -0.29, "parting_Ir1–C7_Å": 3.08, "bonded": "Ir to 3 Ir; C to 1 Ir (×3)"}}, "at_the_top": {"bonds_to_the_slab_Å": {"Ir1–Ir(s)": [2.43, 2.46, 2.69], "C2–Ir(s)": [2.15], "C5–Ir(s)": [2.17], "C7–Ir(s)": [2.44]}, "own_bonds_Å": {"C2–H3": 1.1, "C2–H4": 1.1, "C2–C5": 1.49, "C5–H6": 1.1, "Ir1–C7": 2.22, "C5–C7": 1.45, "C7–H8": 1.15, "C7–H9": 1.1}, "bader_charge_e": -0.12, "bader_charges_e": {"Ir1": 0.03, "C2": -0.1, "H3": 0.02, "H4": 0.03, "C5": -0.07, "H6": 0.05, "C7": -0.18, "H8": 0.03, "H9": 0.06}, "work_function_eV": {"clean": 5.75, "with_it": 4.79}, "d_band_centre_of_the_bonded_atoms_when_clean_eV": -2.13, "largest_move_of_a_slab_atom_Å": 0.19, "wavenumbers_cm-1": "121i 80 96 125 148 173 245 404 442 535 646 703 870 895 932 998 1032 1124 1172 1261 1343 1396 2438 2956 2997 3011 3029", "structure_Å": "Ir1 0.00 0.00 1.89; C2 4.49 1.35 2.20; H3 4.75 0.37 2.60; H4 5.07 2.15 2.68; C5 3.02 1.62 2.23; H6 2.72 2.63 2.53; C7 2.06 0.56 2.49; H8 1.23 0.88 3.22; H9 2.51 -0.42 2.69; Ir(s) -1.75 -1.02 0.12; Ir(s) -0.43 1.49 0.02; Ir(s) 1.08 -1.13 -0.01; Ir(s) 5.07 1.34 0.13; Ir(s) 2.33 1.33 0.19"}}, "run_times": ["a search for a fragment's poses with the learned potential PET-MAD (105 atoms): 838 s on 16 vCPUs (AMD EPYC).", "a search for a step's saddles with the learned potential PET-MAD (105 atoms): 2,046 s on 16 vCPUs (AMD EPYC).", "rev-vdW-DF2 search for a saddle and its ends in our DFT code, with the learned potential PET-MAD choosing the steps, 2 runs (105 atoms): 947 to 2,136 s each on 16 vCPUs (AMD EPYC).", "rev-vdW-DF2 relaxation of a slab in our DFT code (96 atoms): 58 s on 16 vCPUs (AMD EPYC).", "rev-vdW-DF2 single point on a slab in our DFT code, with a search for lower electronic states, 3 runs (96 to 105 atoms): 30 to 730 s each on 16 vCPUs (AMD EPYC).", "r²SCAN+rVV10 single point on a slab in our DFT code, with a search for lower electronic states, 2 runs (96 to 105 atoms): 206 to 425 s each on 16 vCPUs (AMD EPYC).", "optB88-vdW single point on a slab in our DFT code, with a search for lower electronic states, 2 runs (96 to 105 atoms): 52 to 113 s each on 16 vCPUs (AMD EPYC).", "RPBE single point on a slab in our DFT code, with a search for lower electronic states, 2 runs (96 to 105 atoms): 39 to 96 s each on 16 vCPUs (AMD EPYC).", "searches for saddles and their ends with a learned potential, and not DFT (105 atoms): 24 s on one shared H100.", "rev-vdW-DF2 force constants of an adsorbate by finite differences in our DFT code, 2 runs (105 atoms): 817 to 1,230 s each on 16 vCPUs (AMD EPYC)."]}